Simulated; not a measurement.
{"material": "amorphous BeSrO₂ on 4H-SiC", "family": "amorphous insulators on GaN and silicon carbide", "design": {"channel": "4H-SiC", "host": "Sr", "guest": "Be", "share": 0.5, "nitrogen": 0}, "what": "one cell of amorphous BeSrO₂", "formula": "Be30Sr30O60", "method": "Quenched from the melt with the learned potential PET-MAD, which also gave the vibrations, and relaxed with its cell in r²SCAN (our DFT code). The gap with vibrations is from one snapshot, so its difference from the gap at rest is noisy. A gap is at Γ. It passes over one filled level for every 20 anions, and up to as many empty ones that are spread over fewer than ten atoms. The optical permittivity is from r²SCAN in VASP.", "check_against_measurements": {"summary": "Barriers for holes were compared with 18 photoemission values from three groups, mostly of simple oxides on GaN. A change of insulator within one group's values was 0.63 eV off, against 1.03 eV for predicting no change, but among the metal oxides alone it was hardly better than predicting no change. Barriers for electrons failed the same check (1.6 eV off, no better than no change), and oxynitrides, the interface's own dipole and the other properties are unchecked.", "properties": {"barrier for holes": {"bar": "missed, with an error in a change of 0.63 eV, where 0.5 was allowed and predicting no change gives 1.03", "least_change_taken_as_resolved": "0.65 eV"}}, "failed": {"barrier for electrons": "an error in a change of 1.63 eV, against a bar of 0.50 and 1.60 for predicting no change"}}, "known_limit": "Against 12 measured cases on GaN and SiC, ten of this method's conduction edges were within about 0.8 eV, as often high as low. MgO's was about 3 eV too low, and that of an oxide of Al and Ti 1.5 eV too high. So a change in the barrier for electrons between insulators was no better than predicting none.", "caveats": ["By our own rule, a cell is partly crystallised if its cations' strongest Bragg peak is over half a perfect crystal's. Glassy ones have 0.15 to 0.4 of it, and some lie between.", "The hybrid's gaps of these glasses can miss those of real films by about 2 eV either way. Silica's is 9.9 eV against a measured 8.9 (Afanas'ev and Stesmans, 2000), and MgO's barriers on GaN are 2.3 eV for holes and 0.1 for electrons, against a measured 1.2 and 2.8 (Supardan and colleagues, 2019)."], "quench_ps": 13.8, "partly_crystallised": false, "density_g_cm3": 3.724, "optical_permittivity_zz": 2.957, "gap_ev": {"r2scan": 3.243, "hse06": 4.239, "dielectric_dependent_pbe0": 5.735, "dielectric_dependent_pbe0_with_vibrations": 5.506}, "cations": {"Be": {"anions_around": 3.3, "median_bond_angstrom": 1.574}, "Sr": {"anions_around": 6.2, "median_bond_angstrom": 2.558}}, "largest_force_left_ev_angstrom": 0.044, "structure_from_learned_potential": {"lattice_angstrom": [[11.889, 0.0, 0.0], [0.0, 11.889, 0.0], [0.0, 0.0, 11.889]], "sites_fractional": [["Sr", 0.4183, 0.7755, 0.9281], ["Be", 0.9314, 0.6012, 0.5825], ["Sr", 0.9671, 0.8942, 0.1874], ["Be", 0.3152, 0.8952, 0.6662], ["Sr", 0.4916, 0.4368, 0.8117], ["O", 0.0338, 0.6553, 0.3064], ["O", 0.0888, 0.0917, 0.8605], ["O", 0.8566, 0.4012, 0.7939], ["Sr", 0.42, 0.5059, 0.5159], ["Be", 0.6648, 0.0034, 0.5139], ["O", 0.2414, 0.8252, 0.3611], ["Be", 0.6527, 0.8724, 0.8601], ["O", 0.0003, 0.7864, 0.0072], ["O", 0.2209, 0.141, 0.0526], ["Sr", 0.0212, 0.8064, 0.4398], ["Be", 0.2891, 0.0335, 0.0877], ["O", 0.1582, 0.8221, 0.5787], ["Be", 0.947, 0.3171, 0.2734], ["O", 0.846, 0.6366, 0.9377], ["Sr", 0.4591, 0.3633, 0.2537], ["O", 0.5927, 0.2805, 0.1061], ["O", 0.8981, 0.5116, 0.49], ["O", 0.3142, 0.6697, 0.5054], ["Sr", 0.191, 0.0268, 0.4978], ["O", 0.0316, 0.9882, 0.3684], ["O", 0.6703, 0.3327, 0.7407], ["Sr", 0.1713, 0.9042, 0.9172], ["O", 0.6245, 0.754, 0.8204], ["Sr", 0.8481, 0.5815, 0.2848], ["O", 0.0752, 0.3348, 0.3095], ["O", 0.3132, 0.4567, 0.6773], ["Sr", 0.732, 0.5947, 0.7613], ["Be", 0.7898, 0.346, 0.6944], ["O", 0.2779, 0.4149, 0.3818], ["O", 0.2204, 0.9673, 0.7251], ["O", 0.3726, 0.8071, 0.7382], ["O", 0.7476, 0.0703, 0.5811], ["O", 0.057, 0.5892, 0.6223], ["Be", 0.7511, 0.8321, 0.1855], ["Sr", 0.8402, 0.8919, 0.6524], ["O", 0.2398, 0.1957, 0.3851], ["Sr", 0.7195, 0.0618, 0.2733], ["Sr", 0.4267, 0.9416, 0.35], ["Be", 0.7402, 0.3598, 0.8579], ["Be", 0.1309, 0.0717, 0.7271], ["Sr", 0.2416, 0.6604, 0.702], ["Be", 0.5564, 0.188, 0.4675], ["Be", 0.0899, 0.1436, 0.9936], ["Sr", 0.1096, 0.5144, 0.4293], ["O", 0.7469, 0.2517, 0.9403], ["O", 0.8222, 0.7272, 0.1377], ["Sr", 0.9152, 0.4539, 0.0057], ["O", 0.3082, 0.3509, 0.8712], ["Be", 0.2707, 0.7952, 0.4923], ["O", 0.7445, 0.9499, 0.8137], ["O", 0.5393, 0.5267, 0.3463], ["Be", 0.1983, 0.3145, 0.3513], ["Be", 0.0829, 0.4714, 0.6684], ["O", 0.5102, 0.1391, 0.9363], ["O", 0.3612, 0.9769, 0.9935], ["O", 0.7883, 0.8645, 0.3147], ["O", 0.8816, 0.3989, 0.1966], ["Be", 0.1208, 0.7035, 0.0277], ["Be", 0.9309, 0.3993, 0.5494], ["O", 0.669, 0.8743, 0.5066], ["Be", 0.249, 0.4174, 0.7818], ["Be", 0.49, 0.0147, 0.9898], ["O", 0.5795, 0.0723, 0.4316], ["O", 0.2644, 0.9708, 0.1988], ["O", 0.0525, 0.3747, 0.5873], ["Sr", 0.3105, 0.1511, 0.8666], ["Sr", 0.682, 0.4616, 0.4959], ["O", 0.0331, 0.0206, 0.6327], ["Sr", 0.1132, 0.1269, 0.2383], ["O", 0.0128, 0.055, 0.0682], ["Be", 0.5798, 0.6484, 0.3572], ["Be", 0.086, 0.6584, 0.1912], ["O", 0.1659, 0.7616, 0.159], ["Sr", 0.5274, 0.7628, 0.6179], ["Sr", 0.8685, 0.1955, 0.0887], ["Sr", 0.0281, 0.2726, 0.7841], ["O", 0.1937, 0.179, 0.6821], ["Be", 0.4196, 0.5712, 0.0639], ["O", 0.0357, 0.274, 0.995], ["Be", 0.6386, 0.9409, 0.079], ["Be", 0.5585, 0.1658, 0.0563], ["O", 0.5744, 0.5583, 0.6345], ["Be", 0.2204, 0.8552, 0.2372], ["O", 0.0229, 0.8519, 0.7708], ["Be", 0.6633, 0.3311, 0.0118], ["O", 0.196, 0.7047, 0.9203], ["O", 0.3583, 0.9046, 0.539], ["O", 0.4547, 0.6859, 0.1238], ["O", 0.891, 0.1966, 0.2938], ["Be", 0.8928, 0.7142, 0.0295], ["Sr", 0.3315, 0.6356, 0.2858], ["O", 0.5638, 0.0519, 0.1235], ["Be", 0.0994, 0.9008, 0.6763], ["O", 0.8347, 0.32, 0.5779], ["O", 0.7757, 0.9561, 0.1054], ["O", 0.6987, 0.6725, 0.3991], ["O", 0.4626, 0.575, 0.9442], ["Sr", 0.6605, 0.131, 0.7904], ["O", 0.6799, 0.4445, 0.9477], ["O", 0.5793, 0.9196, 0.9579], ["Be", 0.5242, 0.7587, 0.2002], ["O", 0.1235, 0.4596, 0.7915], ["O", 0.5153, 0.3002, 0.4782], ["Be", 0.7153, 0.8034, 0.4056], ["Sr", 0.2948, 0.2852, 0.5606], ["Sr", 0.9213, 0.1397, 0.4947], ["O", 0.6208, 0.8282, 0.1569], ["Sr", 0.0078, 0.6643, 0.8199], ["Sr", 0.9142, 0.9573, 0.9176], ["Sr", 0.2004, 0.4131, 0.0307], ["Sr", 0.6489, 0.65, 0.0123], ["O", 0.5013, 0.7515, 0.3281], ["O", 0.0722, 0.586, 0.0835], ["O", 0.3561, 0.486, 0.1362], ["O", 0.8601, 0.6874, 0.6376]]}, "structure_after_r2scan": {"lattice_angstrom": [[12.166, 0.195, -0.099], [0.195, 11.96, -0.082], [-0.099, -0.082, 11.83]], "sites_fractional": [["Sr", 0.4457, 0.7796, 0.9259], ["Be", 0.9294, 0.606, 0.5809], ["Sr", 0.9634, 0.8923, 0.1833], ["Be", 0.3076, 0.8927, 0.666], ["Sr", 0.4877, 0.4343, 0.8093], ["O", 0.0361, 0.6595, 0.3159], ["O", 0.0769, 0.0933, 0.8477], ["O", 0.8353, 0.3829, 0.7988], ["Sr", 0.4164, 0.5035, 0.516], ["Be", 0.6698, 0.0004, 0.5017], ["O", 0.2501, 0.8324, 0.3674], ["Be", 0.6657, 0.8728, 0.8633], ["O", 0.9928, 0.7819, 0.001], ["O", 0.2118, 0.1097, 0.0359], ["Sr", 0.0569, 0.8088, 0.4454], ["Be", 0.2937, 0.019, 0.0821], ["O", 0.1893, 0.8279, 0.5885], ["Be", 0.9496, 0.3081, 0.2823], ["O", 0.8572, 0.6149, 0.9436], ["Sr", 0.4449, 0.3703, 0.2567], ["O", 0.5782, 0.2895, 0.1189], ["O", 0.8785, 0.518, 0.498], ["O", 0.3484, 0.6855, 0.5103], ["Sr", 0.1982, 0.0297, 0.4957], ["O", 0.0472, 0.9852, 0.3533], ["O", 0.6562, 0.3046, 0.7507], ["Sr", 0.1844, 0.8981, 0.9116], ["O", 0.6358, 0.7493, 0.8485], ["Sr", 0.8459, 0.6101, 0.3002], ["O", 0.0741, 0.2934, 0.3314], ["O", 0.3086, 0.4522, 0.6655], ["Sr", 0.7364, 0.5885, 0.7639], ["Be", 0.7674, 0.3302, 0.6974], ["O", 0.2635, 0.4001, 0.3942], ["O", 0.2245, 0.979, 0.7287], ["O", 0.3686, 0.8075, 0.7451], ["O", 0.7819, 0.0496, 0.5081], ["O", 0.0585, 0.5934, 0.6026], ["Be", 0.7495, 0.8361, 0.182], ["Sr", 0.8446, 0.8913, 0.6312], ["O", 0.2625, 0.1789, 0.3781], ["Sr", 0.7311, 0.0638, 0.2945], ["Sr", 0.4287, 0.9584, 0.3478], ["Be", 0.7269, 0.3476, 0.8669], ["Be", 0.1273, 0.0775, 0.7197], ["Sr", 0.2456, 0.6596, 0.6978], ["Be", 0.5555, 0.1966, 0.4653], ["Be", 0.0819, 0.1314, 0.9846], ["Sr", 0.0763, 0.4828, 0.4071], ["O", 0.7308, 0.2477, 0.9592], ["O", 0.8233, 0.7299, 0.1327], ["Sr", 0.9399, 0.4448, 0.0403], ["O", 0.3025, 0.3474, 0.8565], ["Be", 0.2953, 0.8063, 0.4957], ["O", 0.7509, 0.9414, 0.7994], ["O", 0.5207, 0.5406, 0.3475], ["Be", 0.2019, 0.2925, 0.3597], ["Be", 0.0764, 0.4761, 0.6555], ["O", 0.4925, 0.15, 0.9543], ["O", 0.3747, 0.9674, 0.9949], ["O", 0.7756, 0.8518, 0.3164], ["O", 0.9087, 0.4227, 0.2386], ["Be", 0.107, 0.709, 0.0311], ["Be", 0.9031, 0.4044, 0.5587], ["O", 0.6586, 0.8737, 0.5121], ["Be", 0.2439, 0.4119, 0.7647], ["Be", 0.4914, 0.022, 0.9982], ["O", 0.5758, 0.078, 0.4429], ["O", 0.2741, 0.9649, 0.1968], ["O", 0.0223, 0.3775, 0.5944], ["Sr", 0.3038, 0.151, 0.8668], ["Sr", 0.6736, 0.4678, 0.4868], ["O", 0.04, 0.0103, 0.6214], ["Sr", 0.1231, 0.1189, 0.2225], ["O", 0.0128, 0.0387, 0.0574], ["Be", 0.569, 0.6568, 0.3564], ["Be", 0.0882, 0.6657, 0.2016], ["O", 0.1556, 0.7719, 0.1685], ["Sr", 0.5195, 0.7634, 0.613], ["Sr", 0.8637, 0.1689, 0.0837], ["Sr", 0.0246, 0.2843, 0.7901], ["O", 0.1805, 0.1843, 0.6677], ["Be", 0.4246, 0.5777, 0.0654], ["O", 0.0238, 0.2586, 0.0022], ["Be", 0.6435, 0.9527, 0.0808], ["Be", 0.5466, 0.1734, 0.0732], ["O", 0.573, 0.5525, 0.6421], ["Be", 0.2185, 0.8627, 0.2435], ["O", 0.0427, 0.8455, 0.7644], ["Be", 0.6479, 0.3317, 0.0223], ["O", 0.1851, 0.6951, 0.9278], ["O", 0.3685, 0.9146, 0.5445], ["O", 0.4815, 0.6805, 0.1166], ["O", 0.8833, 0.1985, 0.2837], ["Be", 0.8946, 0.7059, 0.0273], ["Sr", 0.3421, 0.653, 0.2881], ["O", 0.562, 0.0561, 0.1313], ["Be", 0.1113, 0.9048, 0.6759], ["O", 0.809, 0.3254, 0.5762], ["O", 0.7751, 0.9635, 0.1148], ["O", 0.6834, 0.6717, 0.4075], ["O", 0.4203, 0.5726, 0.9367], ["Sr", 0.644, 0.1182, 0.8281], ["O", 0.6581, 0.4395, 0.9489], ["O", 0.5944, 0.9471, 0.9487], ["Be", 0.5345, 0.7672, 0.1911], ["O", 0.1241, 0.4679, 0.7787], ["O", 0.5135, 0.3092, 0.4688], ["Be", 0.7009, 0.8019, 0.4081], ["Sr", 0.3112, 0.2735, 0.5607], ["Sr", 0.9435, 0.1488, 0.484], ["O", 0.6248, 0.8319, 0.1397], ["Sr", 0.0067, 0.6629, 0.815], ["Sr", 0.928, 0.9516, 0.8958], ["Sr", 0.2337, 0.4975, 0.9857], ["Sr", 0.6671, 0.639, 0.023], ["O", 0.5068, 0.7688, 0.3174], ["O", 0.0736, 0.5932, 0.0943], ["O", 0.3558, 0.5064, 0.1428], ["O", 0.8643, 0.688, 0.6518]]}, "run_times": ["r²SCAN and HSE06 on the channel's crystal in our DFT code (8 atoms): 8 s on 16 vCPUs (Intel Xeon).", "melt, quench and vibrations of the glass with PET-MAD, 6 runs (120 atoms): 1,583 to 2,752 s each on 4 vCPUs (AMD EPYC, Intel Xeon).", "r²SCAN relaxation of the glass in our DFT code, 6 runs (120 atoms): 134 to 917 s each on 16 vCPUs (Intel Xeon).", "levels of the glass in our DFT code, once with HSE06 and twice with dielectric-dependent PBE0, 6 runs (120 atoms): 312 to 503 s each on 16 vCPUs (Intel Xeon).", "melt and quench of the insulator on the channel with PET-MAD, 10 runs (292 atoms): 798 to 3,548 s each on 16 vCPUs (AMD EPYC, Intel Xeon).", "r²SCAN relaxation of the stack in our DFT code, 10 runs (388 atoms): 260 to 775 s each on 16 vCPUs (Intel Xeon)."]}